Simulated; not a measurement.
{"formula": "Cs2SnAs2Se9", "space_group": "P2_1", "property": "Mössbauer parameters", "of": {"nucleus": "119Sn"}, "method": {"name": "r²SCAN+rVV10", "program": "dft", "known_error": "In our tests its isomer shifts missed 27 measured ones by 0.12 mm/s on average, and its splittings were typically a quarter off, and too large for tin(II)."}, "notes": ["The parameters are for atoms at rest. Velocities are for the γ ray of 23.87 keV. The splitting has the sign of eQVzz, for the excited level's tabulated quadrupole moment Q of −132 mb (Stone, IAEA, INDC(NDS)-0833, 2021).", "The isomer shift is against CaSnO₃ or SnO₂, from the density at the nucleus by a straight line that is fitted to the measured shifts of 27 sites. How well it ranks similar crystals hasn't been tested.", "Spin–orbit coupling is left out, which can move the gradients at and beside Sn. In our tests it moved some heavy elements' by next to nothing, and Bi's in Bi₂Se₃ by over half."], "caution": "The crystal's structure or ground state is in some doubt; see the notes after the results.", "structure": {"cell": {"a": 7.137, "b": 17.52, "c": 7.746, "beta": 116.39}, "sites": [["Cs", "2a", 0.0801, 0, 0.0065], ["Cs", "2a", 0.2993, 0.2326, 0.737], ["Sn", "2a", 0.3272, 0.6289, 0.6211], ["As", "2a", 0.1816, 0.4377, 0.5572], ["As", "2a", 0.373, 0.8478, 0.6673], ["Se", "2a", 0.0402, 0.0429, 0.5002], ["Se", "2a", 0.1932, 0.6912, 0.2654], ["Se", "2a", 0.2014, 0.7513, 0.7494], ["Se", "2a", 0.2652, 0.8224, 0.3267], ["Se", "2a", 0.2676, 0.3033, 0.1698], ["Se", "2a", 0.2787, 0.1772, 0.2792], ["Se", "2a", 0.3779, 0.4403, 0.916], ["Se", "2a", 0.4038, 0.5711, 0.974], ["Se", "2a", 0.4373, 0.5005, 0.4902]], "relaxed_in": "r²SCAN+rVV10", "starting_structure": "a measured one from the Crystallography Open Database"}, "values": {"sites": {"Sn": {"isomer_shift_mm_per_s": 1.63, "quadrupole_splitting_mm_per_s": 0.23, "Vzz_1e21_V_per_m2": -2.76, "asymmetry": 0.02, "Vzz_axis": "at 45° to its shortest bond (to Se)"}}}, "ground_state": {"method": "r²SCAN+rVV10", "program": "dft", "energy_above_hull_meV_per_atom": 0, "magnetic_order": "none"}, "notes_on_the_results": {"notes": ["By Löwdin's projections, Sn's valence shell holds 1.32 s and 2.06 p electrons, of which the p orbital along the axis of Vzz holds 0.70 electrons, and the two across it 0.68 each on average. These counts move charge from anions to cations, so they compare only between sites with like neighbours, and to about 0.03 electron. In our tests an imbalance of under 0.2 electron followed the gradient poorly. In a few test crystals an s electron was worth about +3.6 mm/s of shift, and a p electron −0.4.", "The remaining notes are on the crystal's structure and ground state.", "At its size, the gap in r²SCAN+rVV10 is typically 20 to 40% too narrow, by our tests, and can be under half the real one."]}, "run_times": {"this_property": ["r²SCAN+rVV10 single point with electric field gradients (28 atoms, 60 k-points): 54 s on 16 vCPUs (AMD EPYC).", "r²SCAN+rVV10 single point (28 atoms, 60 k-points): 97 s on 16 vCPUs (AMD EPYC).", "Together these used 40 vCPU-minutes."]}}